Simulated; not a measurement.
{"formula": "Mn2TiSe3", "space_group": "Pm", "property": "relaxed structure and formation energy", "method": {"name": "r²SCAN+rVV10", "program": "dft"}, "notes": ["The hull is built from a list of measured and predicted phases of these elements, in the same method. Most of those were relaxed by a learned potential and then loosely by DFT, which in a few left the potential's cell as it was.", "In our tests the cohesive energies of 22 transition metals missed by 0.4 eV per atom on average, and a compound carries its elements' errors in proportion.", "The states at the Fermi level are averaged over about 0.1 eV.", "A label such as Mn1 counts that element's sites, in the structure's order.", "The formation energy is relative to antiferromagnetic δ-Mn (lower in r²SCAN+rVV10 than its usual form), ω-Ti (lower in r²SCAN+rVV10 than its usual form) and trigonal Se.", "Our list of phases has no other structure of this formula, so none was compared.", "Without a U, r²SCAN+rVV10 can turn an insulating sulfide or selenide with moments into a metal, as r²SCAN did GaV₄S₈ in our tests, though most such metals had no gap in HSE06 either.", "r²SCAN+rVV10 can give a metal moments that are too large, or that the real one lacks, and can choose the wrong order.", "r²SCAN's large moments on Mn made several metals' volumes over 5% too large in our tests."], "caution": "Some of these results are doubtful; see the notes after them.", "values": {"formation_energy_eV_per_atom": -0.906, "energy_above_hull_meV_per_atom": 154, "cohesive_energy_eV_per_atom": 4.23, "band_gap_eV": 0.0, "states_at_fermi_level_per_eV_per_atom": 0.34, "unenhanced_sommerfeld_coefficient_mJ_per_K2_per_mol_of_atoms": 0.79, "density_g_per_cm3": 5.38, "volume_Å3_per_atom": 20.29, "magnetic_order": "antiferromagnetic", "kind_of_order_is_decided_in_this_method": true, "net_moment_μB_per_formula_unit": 0.0, "dimensions_of_bonding": 3, "is_polar": true, "nearest_neighbours_Å": {"Ti–Se": 2.49, "Mn–Se": 2.5}, "neighbours": {"Mn1 and Mn3": "4 Se at 2.50 to 2.67 Å, 3 Ti at 2.86 to 2.99 Å and 2 Mn at 2.90 Å", "Mn2 and Mn4": "6 Se at 2.55 to 2.93 Å [MnSe₆ octahedron, uneven bonds, angles 78 to 99°]", "Ti1 and Ti2": "5 Se at 2.49 to 2.64 Å and 3 Mn at 2.86 to 2.99 Å", "Se1": "4 Mn (1 at 2.51, 1 at 2.75 and 2 at 2.87 Å) and 2 Ti at 2.64 Å", "Se2 and Se5": "3 Mn at 2.52 to 2.67 Å and 2 Ti at 2.60 to 2.61 Å", "Se3 and Se4": "1 Ti at 2.49 to 2.53 Å and 3 Mn at 2.55 to 2.63 Å", "Se6": "4 Mn (1 at 2.50, 1 at 2.80 and 2 at 2.93 Å) and 2 Ti at 2.63 Å"}, "shortest_distances_of_other_pairs_Å": {"Ti–Ti": 3.7}, "lowest_mixture_of_other_formulas": [{"formula": "MnSe", "space_group": "P6_3/mmc", "share_of_atoms": 0.667, "formation_energy_eV_per_atom": -0.93, "structure_is_from": "the Materials Project"}, {"formula": "TiSe", "space_group": "P-6m2", "share_of_atoms": 0.333, "formation_energy_eV_per_atom": -1.32, "structure_is_by_analogy": true}], "energy_above_that_mixture_meV_per_atom": 154}, "structure": {"cell": {"a": 6.855, "b": 3.703, "c": 9.629, "beta": 84.94}, "sites": [["Mn", "1a", 0, 0, 0], ["Mn", "1a", 0.3955, 0, 0.3792], ["Mn", "1b", 0.2217, 0.5, 0.8152], ["Mn", "1b", 0.8168, 0.5, 0.4263], ["Ti", "1a", 0.9466, 0, 0.6951], ["Ti", "1b", 0.2607, 0.5, 0.1143], ["Se", "1a", 0.0503, 0, 0.2546], ["Se", "1a", 0.3878, 0, 0.9377], ["Se", "1a", 0.6398, 0, 0.5754], ["Se", "1b", 0.5728, 0.5, 0.2367], ["Se", "1b", 0.8345, 0.5, 0.875], ["Se", "1b", 1.1621, 0.5, 0.5623]], "relaxed_in": "r²SCAN+rVV10", "before_relaxation": {"source": "a calculated one from the Alexandria database", "space_group": "Pm", "cell": {"a": 7.554, "b": 3.663, "c": 10.296, "beta": 103.06}, "sites": [["Mn", "1a", 0, 0, 0], ["Mn", "1a", 0.4552, 0, 0.3524], ["Mn", "1b", 0.1246, 0.5, 0.8461], ["Mn", "1b", 0.6688, 0.5, 0.5092], ["Ti", "1a", 0.8493, 0, 0.7226], ["Ti", "1b", 0.2879, 0.5, 0.1221], ["Se", "1a", 0.1322, 0, 0.2418], ["Se", "1a", 0.3362, 0, 0.9528], ["Se", "1a", 0.5098, 0, 0.5961], ["Se", "1b", 0.6144, 0.5, 0.2626], ["Se", "1b", 0.7896, 0.5, 0.8969], ["Se", "1b", 0.9995, 0.5, 0.6028]]}}, "notes_on_the_results": {"notes": ["DFT reaches this structure both by itself and after a learned potential has taken the relaxation's first steps. No distortion of lower symmetry was looked for, except any that an order of spins or orbitals brings, so the crystal may be unstable against one.", "The crystal's relaxation moved far from the starting structure.", "Through their 4 Se, Mn1 and Mn3 each share edges with 2 Mn and 3 Ti, and corners with 5 Mn (Mn–Se–Mn 94 to 132°) and 2 Ti. Through their 6 Se, Mn2 and Mn4 each share edges with 6 Mn and 3 Ti, and corners with 3 Mn (Mn–Se–Mn 116 to 132°) and 3 Ti. Through its 5 Se, each Ti shares edges with 6 Mn and 2 Ti, and corners with 5 Mn.", "The crystal's strongest bonds, judged by their lengths, formed layers before its relaxation, and now form a three-dimensional network. A bond that joins them, Mn–Se, has shortened from 5.09 to 2.87 Å."], "on_the_method": {"known_error": "On compounds with a large volume per atom in our tests, it missed measured formation enthalpies by 0.06 eV per atom and volumes by 1.7% on average. Its competing phases and elements may have used any of our builds. Put on one zero, their energies agreed within 0.13 meV per atom in nine of ten, but about one magnetic run in fifty ended in another state."}}, "run_times": {"relaxation_and_ground_state": ["The learned potential PET-OMat, first guess at the structure, which DFT may not use (12 atoms): 11 s on 4 vCPUs (AMD EPYC).", "r²SCAN+rVV10 single point, 2 runs (12 atoms, 36 k-points, spin-polarised): 3.1 to 3.2 min each on 4 vCPUs (AMD EPYC).", "r²SCAN+rVV10 single point, 2 runs (12 atoms, spin-polarised, light settings): 65 s (168 k-points) and 71 s (192 k-points) on 16 vCPUs (AMD EPYC).", "r²SCAN+rVV10 relaxation, 12 runs (spin-polarised): from 14 s (12 atoms, 60 k-points, 2 steps) to 3.6 min (24 atoms, 90 k-points, 9 steps) on 16 vCPUs (AMD EPYC), summing to 20 min.", "r²SCAN+rVV10 single point, 34 runs (spin-polarised): from 19 s (12 atoms, 192 k-points, light settings) to 54 s (24 atoms, 96 k-points, light settings) on 16 vCPUs (AMD EPYC), summing to 18 min.", "r²SCAN+rVV10 single point with band energies (24 atoms, 180 k-points, bands at 161 k-points, spin-polarised): 3.5 min on 16 vCPUs (AMD EPYC).", "Together these used 12 vCPU-hours."]}}